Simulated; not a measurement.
{"series": "on hydroxylated monoclinic ZrO₂(-111), with 4.5 bridging OH per nm²: ZrL₄ binds at O–H and loses L as HL", "what_changes": "the ligand L", "about": "These values are gathered from the members' own records, and the series may have further members that aren't given here. A pair of members is compared in the methods that have both. The methods disagree on it if two put it in opposite orders, each by more than any stated margin, and it's otherwise too close to tell if one is within that margin. Signs are counted likewise. A percentage is null where the mean size is within the margin. Agreement between methods doesn't show that they're right.", "quantities": [{"quantity": "the barrier from the lowest earlier minimum on the surface to the saddle, in eV", "methods_and_checks": ["Plane-wave PAW DFT on slabs in the DFT code, with no zero-point terms. A learned potential proposed the structures, r²SCAN+rVV10 converged them, and any other method is a single point on those. This sort of step missed our check against measurements. Against 4 measured apparent activation energies, of silanes with silica's OH and of water with Al–CH₃, with zero-point terms added, r²SCAN+rVV10 was off by 0.27 eV on average (31% of their mean size), and too low in 2. On the same structures the error was 0.26 eV (30%) in HSE06-D3(BJ), 0.28 eV (33%) in rev-vdW-DF2, 0.48 eV (56%) in RPBE. Of 5 differences over 0.3 eV between those cases, r²SCAN+rVV10 had the right sign in 3, and was off by 0.45 eV (55%) on average. One reference was measured in supercritical CO₂, and one is our slope through two measured rates. No barrier of a metal precursor, or on a nitride, was checked. As a rough test of energies, one molecule's ligand exchanges in r²SCAN+rVV10 released this share of a whole cycle's measured heat, which includes the film's condensation: 72% for Al₂O₃. RPBE has no dispersion term, so can put a state that dispersion binds, as it does a large adsorbed molecule, far too high. The methods' agreement is therefore also counted without it."], "members": [{"member": "Br", "r²SCAN+rVV10": 0.79, "HSE06-D3(BJ)": 0.8, "rev-vdW-DF2": 0.7, "RPBE": 0.69, "ωB97M-V": 0.91}, {"member": "NEtMe", "r²SCAN+rVV10": 0.21, "HSE06-D3(BJ)": 0.21, "rev-vdW-DF2": 0.17, "RPBE": 0.28, "ωB97M-V": 0.32}, {"member": "NMe₂", "note": "Its value was withheld."}], "agreement": {"margin": 0.03, "all methods but RPBE": {"on_each_member's_sign": {"agree": 2, "disagree": 0}, "on_each_pair's_order": {"agree": 1, "disagree": 0}}, "all methods": {"on_each_member's_sign": {"agree": 2, "disagree": 0}, "on_each_pair's_order": {"agree": 1, "disagree": 0}}, "HSE06-D3(BJ) against r²SCAN+rVV10": {"on_each_member's_sign": {"agree": 2, "disagree": 0}, "on_each_pair's_order": {"agree": 1, "disagree": 0}, "mean_difference": 0.005, "mean_absolute_difference_as_percent_of_the_mean_size": 1.0, "mean_absolute_difference_in_changes_between_members_as_percent_of_their_mean_size": 1.7}, "rev-vdW-DF2 against r²SCAN+rVV10": {"on_each_member's_sign": {"agree": 2, "disagree": 0}, "on_each_pair's_order": {"agree": 1, "disagree": 0}, "mean_difference": -0.065, "mean_absolute_difference_as_percent_of_the_mean_size": 13.0, "mean_absolute_difference_in_changes_between_members_as_percent_of_their_mean_size": 8.6}, "ωB97M-V against r²SCAN+rVV10": {"on_each_member's_sign": {"agree": 2, "disagree": 0}, "on_each_pair's_order": {"agree": 1, "disagree": 0}, "mean_difference": 0.115, "mean_absolute_difference_as_percent_of_the_mean_size": 23.0, "mean_absolute_difference_in_changes_between_members_as_percent_of_their_mean_size": 1.7}, "RPBE against r²SCAN+rVV10": {"on_each_member's_sign": {"agree": 2, "disagree": 0}, "on_each_pair's_order": {"agree": 1, "disagree": 0}, "mean_difference": -0.015, "mean_absolute_difference_as_percent_of_the_mean_size": 17.0, "mean_absolute_difference_in_changes_between_members_as_percent_of_their_mean_size": 29.3}}}, {"quantity": "the largest rise on the whole way from the reactants to the products, any desorption included, in eV", "methods_and_checks": ["Plane-wave PAW DFT on slabs in the DFT code, with no zero-point terms. A learned potential proposed the structures, r²SCAN+rVV10 converged them, and any other method is a single point on those. This sort of step missed our check against measurements. Against 4 measured apparent activation energies, of silanes with silica's OH and of water with Al–CH₃, with zero-point terms added, r²SCAN+rVV10 was off by 0.27 eV on average (31% of their mean size), and too low in 2. On the same structures the error was 0.26 eV (30%) in HSE06-D3(BJ), 0.28 eV (33%) in rev-vdW-DF2, 0.48 eV (56%) in RPBE. Of 5 differences over 0.3 eV between those cases, r²SCAN+rVV10 had the right sign in 3, and was off by 0.45 eV (55%) on average. One reference was measured in supercritical CO₂, and one is our slope through two measured rates. No barrier of a metal precursor, or on a nitride, was checked. As a rough test of energies, one molecule's ligand exchanges in r²SCAN+rVV10 released this share of a whole cycle's measured heat, which includes the film's condensation: 72% for Al₂O₃. RPBE has no dispersion term, so can put a state that dispersion binds, as it does a large adsorbed molecule, far too high. The methods' agreement is therefore also counted without it."], "members": [{"member": "Br", "r²SCAN+rVV10": 1.4, "HSE06-D3(BJ)": 1.51, "rev-vdW-DF2": 1.19, "RPBE": 0.69, "ωB97M-V": 1.42}, {"member": "NEtMe", "r²SCAN+rVV10": 1.42, "HSE06-D3(BJ)": 1.45, "rev-vdW-DF2": 1.23, "RPBE": 1.92, "ωB97M-V": 1.57}, {"member": "NMe₂", "note": "Its own record lists a doubt. Its largest rise ends at a product far above its lowest.", "r²SCAN+rVV10": 0.73, "HSE06-D3(BJ)": 0.64, "rev-vdW-DF2": 0.59, "RPBE": 1.14, "ωB97M-V": 0.78}], "agreement": {"margin": 0.03, "all methods but RPBE": {"on_each_member's_sign": {"agree": 3, "disagree": 0}, "on_each_pair's_order": {"agree": 2, "disagree": 1}}, "all methods": {"on_each_member's_sign": {"agree": 3, "disagree": 0}, "on_each_pair's_order": {"agree": 1, "disagree": 2}}, "HSE06-D3(BJ) against r²SCAN+rVV10": {"on_each_member's_sign": {"agree": 3, "disagree": 0}, "on_each_pair's_order": {"agree": 2, "disagree": 0, "too_close_to_tell": 1}, "mean_difference": 0.0167, "mean_absolute_difference_as_percent_of_the_mean_size": 6.5, "mean_absolute_difference_in_changes_between_members_as_percent_of_their_mean_size": 29.0}, "rev-vdW-DF2 against r²SCAN+rVV10": {"on_each_member's_sign": {"agree": 3, "disagree": 0}, "on_each_pair's_order": {"agree": 2, "disagree": 0, "too_close_to_tell": 1}, "mean_difference": -0.18, "mean_absolute_difference_as_percent_of_the_mean_size": 15.2, "mean_absolute_difference_in_changes_between_members_as_percent_of_their_mean_size": 10.1}, "ωB97M-V against r²SCAN+rVV10": {"on_each_member's_sign": {"agree": 3, "disagree": 0}, "on_each_pair's_order": {"agree": 2, "disagree": 0, "too_close_to_tell": 1}, "mean_difference": 0.0733, "mean_absolute_difference_as_percent_of_the_mean_size": 6.2, "mean_absolute_difference_in_changes_between_members_as_percent_of_their_mean_size": 18.8}, "RPBE against r²SCAN+rVV10": {"on_each_member's_sign": {"agree": 3, "disagree": 0}, "on_each_pair's_order": {"agree": 1, "disagree": 1, "too_close_to_tell": 1}, "mean_difference": 0.0667, "mean_absolute_difference_as_percent_of_the_mean_size": 45.6, "mean_absolute_difference_in_changes_between_members_as_percent_of_their_mean_size": 175.4}}}, {"quantity": "the saddle's energy from the gas, in eV", "methods_and_checks": ["Plane-wave PAW DFT on slabs in the DFT code, with no zero-point terms. A learned potential proposed the structures, r²SCAN+rVV10 converged them, and any other method is a single point on those. This sort of step missed our check against measurements. Against 4 measured apparent activation energies, of silanes with silica's OH and of water with Al–CH₃, with zero-point terms added, r²SCAN+rVV10 was off by 0.27 eV on average (31% of their mean size), and too low in 2. On the same structures the error was 0.26 eV (30%) in HSE06-D3(BJ), 0.28 eV (33%) in rev-vdW-DF2, 0.48 eV (56%) in RPBE. Of 5 differences over 0.3 eV between those cases, r²SCAN+rVV10 had the right sign in 3, and was off by 0.45 eV (55%) on average. One reference was measured in supercritical CO₂, and one is our slope through two measured rates. No barrier of a metal precursor, or on a nitride, was checked. As a rough test of energies, one molecule's ligand exchanges in r²SCAN+rVV10 released this share of a whole cycle's measured heat, which includes the film's condensation: 72% for Al₂O₃. RPBE has no dispersion term, so can put a state that dispersion binds, as it does a large adsorbed molecule, far too high. The methods' agreement is therefore also counted without it."], "members": [{"member": "Br", "r²SCAN+rVV10": -2.33, "HSE06-D3(BJ)": -2.88, "rev-vdW-DF2": -1.9, "RPBE": -0.04, "ωB97M-V": -2.51}, {"member": "NEtMe", "r²SCAN+rVV10": -2.16, "HSE06-D3(BJ)": -2.45, "rev-vdW-DF2": -1.57, "RPBE": 1.92, "ωB97M-V": -2.35}, {"member": "NMe₂", "note": "Its value was withheld."}], "agreement": {"margin": 0.03, "all methods but RPBE": {"on_each_member's_sign": {"agree": 2, "disagree": 0}, "on_each_pair's_order": {"agree": 1, "disagree": 0}}, "all methods": {"on_each_member's_sign": {"agree": 1, "disagree": 1}, "on_each_pair's_order": {"agree": 1, "disagree": 0}}, "HSE06-D3(BJ) against r²SCAN+rVV10": {"on_each_member's_sign": {"agree": 2, "disagree": 0}, "on_each_pair's_order": {"agree": 1, "disagree": 0}, "mean_difference": -0.42, "mean_absolute_difference_as_percent_of_the_mean_size": 18.7, "mean_absolute_difference_in_changes_between_members_as_percent_of_their_mean_size": 152.9}, "rev-vdW-DF2 against r²SCAN+rVV10": {"on_each_member's_sign": {"agree": 2, "disagree": 0}, "on_each_pair's_order": {"agree": 1, "disagree": 0}, "mean_difference": 0.51, "mean_absolute_difference_as_percent_of_the_mean_size": 22.7, "mean_absolute_difference_in_changes_between_members_as_percent_of_their_mean_size": 94.1}, "ωB97M-V against r²SCAN+rVV10": {"on_each_member's_sign": {"agree": 2, "disagree": 0}, "on_each_pair's_order": {"agree": 1, "disagree": 0}, "mean_difference": -0.185, "mean_absolute_difference_as_percent_of_the_mean_size": 8.2, "mean_absolute_difference_in_changes_between_members_as_percent_of_their_mean_size": 5.9}, "RPBE against r²SCAN+rVV10": {"on_each_member's_sign": {"agree": 1, "disagree": 1}, "on_each_pair's_order": {"agree": 1, "disagree": 0}, "mean_difference": 3.19, "mean_absolute_difference_as_percent_of_the_mean_size": 141.9, "mean_absolute_difference_in_changes_between_members_as_percent_of_their_mean_size": 1052.9}}}, {"quantity": "the adsorption energy, in eV", "methods_and_checks": ["Plane-wave PAW DFT on slabs in the DFT code, with no zero-point terms. A learned potential proposed the structures, r²SCAN+rVV10 converged them, and any other method is a single point on those. This sort of step missed our check against measurements. Against 4 measured apparent activation energies, of silanes with silica's OH and of water with Al–CH₃, with zero-point terms added, r²SCAN+rVV10 was off by 0.27 eV on average (31% of their mean size), and too low in 2. On the same structures the error was 0.26 eV (30%) in HSE06-D3(BJ), 0.28 eV (33%) in rev-vdW-DF2, 0.48 eV (56%) in RPBE. Of 5 differences over 0.3 eV between those cases, r²SCAN+rVV10 had the right sign in 3, and was off by 0.45 eV (55%) on average. One reference was measured in supercritical CO₂, and one is our slope through two measured rates. No barrier of a metal precursor, or on a nitride, was checked. As a rough test of energies, one molecule's ligand exchanges in r²SCAN+rVV10 released this share of a whole cycle's measured heat, which includes the film's condensation: 72% for Al₂O₃. RPBE has no dispersion term, so can put a state that dispersion binds, as it does a large adsorbed molecule, far too high. The methods' agreement is therefore also counted without it."], "members": [{"member": "Br", "note": "In its adsorbed state a bond of the surface's own has already changed.", "r²SCAN+rVV10": -3.12, "HSE06-D3(BJ)": -3.63, "rev-vdW-DF2": -2.6, "RPBE": -0.73, "ωB97M-V": -3.43}, {"member": "NEtMe", "note": "In its adsorbed state a bond of the surface's own has already changed.", "r²SCAN+rVV10": -2.37, "HSE06-D3(BJ)": -2.66, "rev-vdW-DF2": -1.75, "RPBE": 1.65, "ωB97M-V": -2.67}, {"member": "NMe₂", "note": "Its own record lists a doubt. In its adsorbed state a bond of the surface's own has already changed. Its largest rise ends at a product far above its lowest.", "r²SCAN+rVV10": -3.07, "HSE06-D3(BJ)": -3.25, "rev-vdW-DF2": -2.44, "RPBE": 0.74, "ωB97M-V": -3.32}], "agreement": {"margin": 0.03, "all methods but RPBE": {"on_each_member's_sign": {"agree": 3, "disagree": 0}, "on_each_pair's_order": {"agree": 3, "disagree": 0}}, "all methods": {"on_each_member's_sign": {"agree": 1, "disagree": 2}, "on_each_pair's_order": {"agree": 3, "disagree": 0}}, "HSE06-D3(BJ) against r²SCAN+rVV10": {"on_each_member's_sign": {"agree": 3, "disagree": 0}, "on_each_pair's_order": {"agree": 3, "disagree": 0}, "mean_difference": -0.327, "mean_absolute_difference_as_percent_of_the_mean_size": 11.4, "mean_absolute_difference_in_changes_between_members_as_percent_of_their_mean_size": 44.0}, "rev-vdW-DF2 against r²SCAN+rVV10": {"on_each_member's_sign": {"agree": 3, "disagree": 0}, "on_each_pair's_order": {"agree": 3, "disagree": 0}, "mean_difference": 0.59, "mean_absolute_difference_as_percent_of_the_mean_size": 20.7, "mean_absolute_difference_in_changes_between_members_as_percent_of_their_mean_size": 14.7}, "ωB97M-V against r²SCAN+rVV10": {"on_each_member's_sign": {"agree": 3, "disagree": 0}, "on_each_pair's_order": {"agree": 3, "disagree": 0}, "mean_difference": -0.287, "mean_absolute_difference_as_percent_of_the_mean_size": 10.0, "mean_absolute_difference_in_changes_between_members_as_percent_of_their_mean_size": 8.0}, "RPBE against r²SCAN+rVV10": {"on_each_member's_sign": {"agree": 1, "disagree": 2}, "on_each_pair's_order": {"agree": 3, "disagree": 0}, "mean_difference": 3.41, "mean_absolute_difference_as_percent_of_the_mean_size": 119.4, "mean_absolute_difference_in_changes_between_members_as_percent_of_their_mean_size": 217.3}}}, {"quantity": "the reaction energy, in eV", "methods_and_checks": ["Plane-wave PAW DFT on slabs in the DFT code, with no zero-point terms. A learned potential proposed the structures, r²SCAN+rVV10 converged them, and any other method is a single point on those. This sort of step missed our check against measurements. Against 4 measured apparent activation energies, of silanes with silica's OH and of water with Al–CH₃, with zero-point terms added, r²SCAN+rVV10 was off by 0.27 eV on average (31% of their mean size), and too low in 2. On the same structures the error was 0.26 eV (30%) in HSE06-D3(BJ), 0.28 eV (33%) in rev-vdW-DF2, 0.48 eV (56%) in RPBE. Of 5 differences over 0.3 eV between those cases, r²SCAN+rVV10 had the right sign in 3, and was off by 0.45 eV (55%) on average. One reference was measured in supercritical CO₂, and one is our slope through two measured rates. No barrier of a metal precursor, or on a nitride, was checked. As a rough test of energies, one molecule's ligand exchanges in r²SCAN+rVV10 released this share of a whole cycle's measured heat, which includes the film's condensation: 72% for Al₂O₃. RPBE has no dispersion term, so can put a state that dispersion binds, as it does a large adsorbed molecule, far too high. The methods' agreement is therefore also counted without it."], "members": [{"member": "Br", "r²SCAN+rVV10": -1.94, "HSE06-D3(BJ)": -2.42, "rev-vdW-DF2": -1.62, "RPBE": -0.21, "ωB97M-V": -2.23}, {"member": "NEtMe", "r²SCAN+rVV10": -3.17, "HSE06-D3(BJ)": -3.57, "rev-vdW-DF2": -2.7, "RPBE": -0.64, "ωB97M-V": -3.39}, {"member": "NMe₂", "note": "Its own record lists a doubt. Its largest rise ends at a product far above its lowest.", "r²SCAN+rVV10": -3.22, "HSE06-D3(BJ)": -3.55, "rev-vdW-DF2": -2.76, "RPBE": -0.88, "ωB97M-V": -3.42}], "agreement": {"margin": 0.03, "all methods but RPBE": {"on_each_member's_sign": {"agree": 3, "disagree": 0}, "on_each_pair's_order": {"agree": 2, "disagree": 0, "too_close_to_tell": 1}}, "all methods": {"on_each_member's_sign": {"agree": 3, "disagree": 0}, "on_each_pair's_order": {"agree": 2, "disagree": 0, "too_close_to_tell": 1}}, "HSE06-D3(BJ) against r²SCAN+rVV10": {"on_each_member's_sign": {"agree": 3, "disagree": 0}, "on_each_pair's_order": {"agree": 2, "disagree": 0, "too_close_to_tell": 1}, "mean_difference": -0.403, "mean_absolute_difference_as_percent_of_the_mean_size": 14.5, "mean_absolute_difference_in_changes_between_members_as_percent_of_their_mean_size": 11.7}, "rev-vdW-DF2 against r²SCAN+rVV10": {"on_each_member's_sign": {"agree": 3, "disagree": 0}, "on_each_pair's_order": {"agree": 3, "disagree": 0}, "mean_difference": 0.417, "mean_absolute_difference_as_percent_of_the_mean_size": 15.0, "mean_absolute_difference_in_changes_between_members_as_percent_of_their_mean_size": 11.7}, "ωB97M-V against r²SCAN+rVV10": {"on_each_member's_sign": {"agree": 3, "disagree": 0}, "on_each_pair's_order": {"agree": 2, "disagree": 0, "too_close_to_tell": 1}, "mean_difference": -0.237, "mean_absolute_difference_as_percent_of_the_mean_size": 8.5, "mean_absolute_difference_in_changes_between_members_as_percent_of_their_mean_size": 7.0}, "RPBE against r²SCAN+rVV10": {"on_each_member's_sign": {"agree": 3, "disagree": 0}, "on_each_pair's_order": {"agree": 3, "disagree": 0}, "mean_difference": 2.2, "mean_absolute_difference_as_percent_of_the_mean_size": 79.2, "mean_absolute_difference_in_changes_between_members_as_percent_of_their_mean_size": 62.5}}}]}